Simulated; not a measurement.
{"formula": "Al2VF9", "space_group": "P-3m1", "property": "magnetocrystalline anisotropy and orbital moments", "method": {"name": "r²SCAN with spin–orbit coupling, in the projected form, by second variation", "program": "dft", "known_error": "Our tests hardly cover such a crystal, and so don't give its error. r²SCAN has no unique form for spins that can tilt. On 60 random magnets with small cells, in the DFT code but with older PAW data and coarser k-meshes, the spin–orbit part in its multicollinear form, which we trust less, differed from the projected form's by a median of 21%, and had the other sign for 6. In the projected form, second variation came within 10% of self-consistent runs for 56 of the 58 of those that had both."}, "notes": ["These values belong to the calculated collinear order, which may well not be the real one, and another order would have others.", "The anisotropy is for 0 K, and includes the dipolar energy. We haven't tested the orbital moments against measurements.", "The remaining notes are on the crystal's structure and ground state.", "In our tests on five chlorides and bromides, the gap in r²SCAN with a U was up to 1.5 eV too narrow. We have tested no fluoride, whose gap may be several eV too narrow.", "r²SCAN+U can choose the wrong magnetic order, or give one to a crystal that really has none."], "caution": "Some of these results are doubtful; see the notes after them.", "values": {"anisotropy_constant_MJ_per_m3": -0.17, "anisotropy_energy_meV_per_magnetic_atom": -0.16, "easy_plane_at_right_angles_to": "[−0.01 −0.01 1]", "direction_is_clear_of_the_known_error": null, "spin_magnetisation_T": 0.15, "orbital_moments_μB": {"spins along [−0.01 −0.01 1]": {"V": -0.027}, "spins along b": {"V": -0.039}}}, "structure": {"cell": {"a": 5.207, "c": 6.418}, "sites": [["Al", "2d", "1/3", "2/3", 0.3427], ["V", "1a", 0, 0, 0], ["F", "3f", 0.5, 0, 0.5], ["F", "6i", 0.1723, 0.8277, 0.178]], "relaxed_in": "r²SCAN+U (U = 1 eV on V)", "starting_structure": "a calculated one, made by putting other elements into a structure from the Materials Project or the Crystallography Open Database and relaxing it with the learned potential PET-OMat"}, "ground_state": {"method": "r²SCAN+U", "program": "dft", "energy_above_hull_meV_per_atom": 22, "magnetic_order": "ferromagnetic", "kind_of_order_is_decided_in_this_method": false}, "notes_on_the_results": {"notes": ["These values may be far off, even in sign, since it is an insulator whose V has 2 of one spin's d orbitals, and none of the other's, over 80% full.", "Spin–orbit coupling is added to the collinear state by second variation. In r²SCAN the spin moments within atomic spheres are V 1.54 μB. This calculation leaves out the U, so its moments and gap differ from the ground state's. Without spin–orbit coupling, and on a rough k-mesh, the gap is about 1.1 eV.", "The spins come out lying in the plane at right angles to [−0.01 −0.01 1]. Along [−0.01 −0.01 1] they cost 0.163 meV per magnetic atom more, so K = −0.174 MJ/m³. In our tests on insulators semilocal functionals have missed by as much as this K, so which direction is easiest is in some doubt. The order has less symmetry than the crystal, and these directions are for one of its domains.", "In meV per magnetic atom, the energy along b less that along [−0.01 −0.01 1] is made of −0.159 from spin–orbit coupling in second variation and −0.004 from the dipolar fields between the atoms (without a sample's shape). Half the change in each element's spin–orbit energy is Al +0.000, V −0.140, F −0.018. That splits what two elements cause together equally between them, and would add up to the first part if second order were exact.", "Orbital moments are means over a site's atoms, projected on orthogonalised (Löwdin) atomic orbitals, in second variation, and positive where parallel to the atom's spin.", "The anisotropy field 2|K|/M would be 2.82 T, but no field, magnetic hardness or energy product is given as a value where μ₀M is under 0.2 T.", "The dipolar part is summed over the spin density of the run without spin–orbit coupling. It leaves out each atom's field on itself, taking an atom to be all the points that lie nearest to it. With touching spheres as the atoms, it would be −0.008 meV per magnetic atom, in place of −0.004.", "In its projected form, r²SCAN sees the spin density only along the direction that is being tested, so a tilt of the spins away from that direction has no exchange field.", "The finest k-mesh has 600 points, with a smearing of 0.05 eV. The directions are compared by their free energies at that smearing. The PAW data and the cutoff, of 627 eV, are the defaults of the DFT code.", "The remaining notes are on the crystal's structure and ground state.", "The magnetic order is undecided, since the lowest states are too close to rank with confidence.", "The gap depends on the order: in r²SCAN+U and on the same k-points, another state, with opposed spins and no net moment, has a gap that is 0.10 eV wider."]}, "run_times": {"this_property": ["r²SCAN single point (12 atoms, 75 k-points, spin-polarised): 23 s on 4 vCPUs (Intel Xeon).", "NumPy and SciPy, dipolar sum over the spin density: 9 s on 4 vCPUs (Intel Xeon).", "r²SCAN single point with force-theorem magnetic anisotropy, continued from the converged state (12 atoms, 75 k-points, 600-point k-mesh for the non-self-consistent bands, spin-polarised): 1.9 min on 4 vCPUs (Intel Xeon).", "Together these used 9.7 vCPU-minutes."]}}